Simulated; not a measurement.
{"material": "amorphous Hf₈₅Mg₁₀La₅ oxide", "nominal_atomic_percent": {"Hf": 29.57, "La": 1.74, "Mg": 3.48, "O": 65.22}, "how_its_cells_were_made": "The learned potential PET-MAD-S 1.6 cooled 6 melts of about 100 atoms (starting temperature 4200 to 4500 K) at 93 to 98 K/ps, with its pressure corrected to DFT's, to 45% of their starting temperature, and then to 300 K in a few ps. VASP, in r²SCAN+rVV10 without spin, then relaxed each glass's atoms and volume at 0 K. Springs kept the hot anions from pairing. So fast a quench leaves more disorder than a real glass has, and the composition may really crystallise or unmix.", "cell": "Number 3 of 6. One cell's values scatter about the glass's.", "atoms_in_the_cell": {"Hf": 30, "La": 2, "Mg": 3, "O": 66}, "structure": {"method": "A learned potential's quench, last relaxed in r²SCAN+rVV10 by our DFT code.", "cubic_cell_side_angstrom": 10.79, "positions_angstrom": {"Hf": [[3.5, 8.28, 6.18], [0.19, 10.51, 8.74], [1.65, 4.79, 6.25], [5.92, 7.11, 8.78], [7.93, 6.98, 1.0], [7.55, 8.03, 5.83], [7.33, 4.89, 3.26], [1.6, 3.63, 2.27], [5.88, 10.4, 7.8], [9.75, 2.82, 4.49], [6.61, 2.1, 2.0], [3.28, 0.88, 7.1], [4.86, 5.38, 0.91], [1.55, 2.47, 9.3], [2.93, 9.0, 9.77], [3.06, 0.88, 0.98], [0.42, 7.73, 6.96], [4.96, 7.36, 3.54], [2.0, 6.77, 1.65], [3.77, 2.99, 4.4], [10.75, 9.19, 1.04], [5.11, 3.4, 8.61], [9.19, 0.18, 6.18], [8.41, 2.15, 9.47], [4.95, 10.56, 3.99], [8.89, 5.08, 6.93], [8.0, 9.52, 2.93], [10.28, 6.58, 3.8], [5.38, 5.41, 6.05], [6.17, 10.45, 0.17]], "La": [[10.35, 5.24, 10.12], [1.45, 10.41, 3.9]], "Mg": [[2.89, 5.71, 9.06], [10.16, 1.29, 1.19], [6.54, 2.53, 5.6]], "O": [[3.7, 9.87, 8.05], [5.5, 4.2, 4.38], [3.94, 6.48, 5.02], [4.22, 10.03, 0.14], [4.16, 4.42, 10.14], [5.01, 5.39, 8.03], [5.38, 1.66, 7.18], [10.62, 1.0, 5.0], [6.09, 9.04, 9.31], [3.68, 3.96, 6.31], [7.59, 6.72, 7.52], [5.47, 1.72, 4.09], [2.38, 6.69, 7.23], [10.02, 10.41, 10.45], [1.66, 5.92, 10.68], [10.38, 6.17, 7.96], [6.49, 0.05, 2.46], [10.12, 9.44, 7.2], [8.63, 7.57, 2.94], [0.56, 5.46, 2.44], [9.06, 4.94, 4.41], [0.89, 6.41, 5.25], [2.03, 2.71, 0.45], [9.34, 0.95, 8.1], [8.31, 1.89, 5.65], [1.71, 9.13, 6.0], [1.31, 1.15, 7.67], [7.31, 8.95, 1.01], [6.85, 0.61, 9.3], [1.94, 0.25, 9.96], [10.66, 2.63, 2.67], [9.64, 10.36, 2.32], [6.98, 4.2, 6.59], [7.42, 9.86, 6.81], [6.54, 6.27, 10.48], [6.68, 6.44, 4.77], [6.72, 3.21, 9.56], [1.81, 8.52, 0.6], [6.27, 8.88, 4.1], [4.69, 10.28, 6.0], [1.61, 4.22, 8.34], [8.07, 1.59, 0.71], [0.64, 8.07, 2.84], [3.67, 8.81, 4.22], [3.98, 7.32, 9.55], [9.4, 7.19, 5.71], [8.72, 9.55, 4.79], [1.9, 3.9, 4.37], [4.0, 7.28, 1.78], [1.17, 0.18, 1.64], [10.55, 3.92, 6.13], [1.15, 8.68, 8.74], [5.96, 3.97, 1.78], [8.97, 4.0, 8.57], [3.08, 2.32, 2.65], [6.28, 6.42, 2.26], [10.4, 2.48, 10.2], [5.14, 1.45, 0.74], [8.54, 5.19, 1.62], [7.91, 2.91, 3.37], [3.56, 10.66, 2.65], [3.17, 5.0, 2.02], [5.46, 7.81, 6.8], [3.5, 2.11, 8.76], [2.99, 1.27, 5.18], [9.77, 7.48, 0.3]]}}, "density": {"method": "The volume that VASP's r²SCAN+rVV10 gave after the learned potential's quench.", "known_error": "It was 4% from the measured density (root mean square) in 45 oxide glasses and dense films.", "g_per_cm3": 8.94}, "thermal_conductivity": {"method": "Calculated by the harmonic theory of Allen and Feldman, in r²SCAN+rVV10 without spin, by our plane-wave PAW DFT code. That relaxed the cell's atoms again at its volume, to 0.003 eV/Å, and found its force constants by perturbation theory, at 500 eV and Γ. They were interpolated to 4×4×4 wavevectors, with the long-ranged forces of the Born charges. A mode's diffusivity sums its couplings to the others by the heat flux, and we gave that sum's delta function a Gaussian's standard deviation of 1.1 meV, which is four spacings of the lower half of the modes. The modes have Bose–Einstein statistics, and the structure is frozen at every temperature. Anharmonicity, the long free paths of sound waves, any electrons' heat and a film's interfaces are left out.", "known_error": "It usually reads low, and it failed its check on films. For about 55 bulk oxide glasses at room temperature, it gave a median 0.8 of the measured value, and 0.65 to 1.1 for eight in ten. About a quarter of those were measured as diffusivities, which we multiplied by our own heat capacities. For 19 oxide and nitride films the median was 0.8 too, but that range was 0.5 to 1.6, and it predicted the changes between one laboratory's films no better than assuming none. In–Zn and In–Ga–Zn oxides read 0.45 to 0.75, and no oxide of Hf or Zr could be checked. Other temperatures are nearly unchecked, and the cold values can be much lower still, as Si₃N₄'s was at 100 K.", "at_300_k_w_per_m_k": 0.813, "along_x_y_and_z_at_300_k_w_per_m_k": [0.82, 0.796, 0.822], "by_temperature_w_per_m_k": {"100 K": 0.406, "150 K": 0.557, "200 K": 0.672, "250 K": 0.754, "300 K": 0.813, "400 K": 0.886, "500 K": 0.926, "600 K": 0.95}}, "dielectric_response": {"method": "Perturbation theory in r²SCAN+rVV10 by our DFT code, on a shifted 2×2×2 mesh, with the ions' part from the harmonic modes at Γ. One soft mode can dominate that part in a cell.", "known_error": "These weren't themselves checked against measurements. In 356 oxide cells both constants were a median 2% above those of a method in VASP, whose static constant erred by about 25% against measured oxides. That one was 1.6 to 1.8 times too high for five of nine films with much La or Zr, and only 0.4 to 0.6 of the four highest measured constants, those of Nb₂O₅, SrTa₂O₆, LaLuO₃ and a bismuth borate.", "electronic_dielectric_constant": 4.3, "static_dielectric_constant": 21.3, "mean_born_charges_e": {"Hf": 4.98, "La": 4.29, "Mg": 2.24, "O": -2.49}}, "run_times": ["r²SCAN+rVV10 relaxation, perturbation theory with a field and Allen–Feldman sums in our DFT code (101 atoms): 818 s on 16 vCPUs (AMD EPYC)."]}